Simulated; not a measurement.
{"formula": "KRuH2Cl8", "space_group": "P-1", "property": "refractive index and optical absorption", "method": {"name": "r²SCAN+rVV10 by independent particles, moved to HSE06's gap, without excitons, local fields, phonons or spin–orbit coupling", "program": "dft", "known_error": "We have no test on magnets, and in our tests on 54 other crystals with direct gaps over 1.2 eV, it missed the refractive index measured below the gap by 3% on average."}, "notes": ["In a magnet one shift for all transitions is crude, and those within an ion's own shell, which colour many such crystals, are missing.", "The onsets share the error of HSE06's gap. In our one test on a magnet of a 4d or 5d metal HSE06's gap was about 2 eV wider than the measured one, and in 44 magnetic insulators of 3d metals it missed by 0.7 eV on average.", "The remaining notes are on the crystal's structure and ground state.", "Without a U, the gap in r²SCAN+rVV10 of a compound with moments on an open d shell can be several times too narrow.", "r²SCAN+rVV10 can choose the wrong magnetic order, or give one to a crystal that really has none."], "caution": "The crystal's structure or ground state is in some doubt; see the notes after the results.", "values": {"refractive_index_at_long_wavelengths": 2.18, "electronic_permittivity": 4.77, "refractive_index_at_589_nm": 3.02, "refractive_index_at_589_nm_by_polarisation": {"at 43° from c": 2.69, "at 39° from b": 2.95, "at 29° from a": 3.44}, "birefringence_at_long_wavelengths": 0.155, "birefringence_at_589_nm": 0.746, "abbe_number": null, "onset_of_direct_absorption_at_1_per_μm_eV": 1.95, "onset_above_band_gap_eV": 0.02, "onset_of_direct_absorption_at_10_per_μm_eV": 2.07, "direct_absorption_at_589_nm_per_μm": 15, "efficiency_of_an_ideal_solar_cell_0.5_μm_thick_by_direct_absorption_percent": 23.3}, "structure": {"cell": {"a": 6.037, "b": 7.418, "c": 6.217, "alpha": 85.5, "beta": 98.32, "gamma": 102.09}, "sites": [["K", "1a", 0, 0, 0], ["Ru", "1e", 0.5, 0.5, 0], ["H", "2i", 0.3712, 0.8028, 0.5934], ["Cl", "2i", 0.2042, 0.8936, 0.5502], ["Cl", "2i", 0.1452, 0.438, 0.8028], ["Cl", "2i", 0.4303, 0.7706, 0.1082], ["Cl", "2i", 0.3515, 0.3396, 0.301]], "relaxed_in": "r²SCAN+rVV10", "starting_structure": "a calculated one from the Alexandria database"}, "ground_state": {"method": "r²SCAN+rVV10", "program": "dft", "energy_above_hull_meV_per_atom": 6, "magnetic_order": "antiferromagnetic"}, "notes_on_the_results": {"notes": ["Every transition is moved up by 0.84 eV, which makes the least direct gap 1.95 eV, as in HSE06. The band gap in HSE06 is 1.93 eV, and without phonons nothing is absorbed between the two.", "The transition across r²SCAN+rVV10's least direct gap is forbidden or nearly so: its Kane energy 2|p|²/m is under 0.01 eV. No transition at that point up to 3.0 eV higher has a mean Kane energy of 1 eV.", "The polarisations' onsets lie close together: their spread, from where one reaches 1 per μm to where all do, is 0.06 eV.", "Up to 9 eV, the mean ε₂, smoothed by 0.1 eV, has 6 peaks, of which the lowest in energy and the most prominent are 5.9 at 2.3 eV, 4.0 at 4.7 eV, 3.4 at 6.3 eV and 3.7 at 6.8 eV.", "Light of 589 nm lies above the direct gap, so the index there is the real part of a complex one, which we haven't tested and which can change fast with the wavelength. The mean index doesn't rise from 656 nm to 486, where it is 2.74 and 2.22, so it has no Abbe number.", "Sunlight (AM1.5G) offers 16.2 mA/cm² above the band gap of 1.93 eV, of which a film 500 nm thick on a mirror, with no reflection at its front, absorbs 15.5. With only the radiative loss of a perfect absorber with that gap, a film's efficiency would be 23.3%.", "The remaining notes are on the crystal's structure and ground state.", "The crystal's relaxation moved far from the starting structure.", "The crystal's strongest bonds, judged by their lengths, formed layers before its relaxation, and now form a three-dimensional network.", "The ground state leaves out spin–orbit coupling, which is strong on Ru, and can change or remove the moments, and with them the order and any gap."]}, "run_times": {"this_property": ["HSE06 single point with band energies (24 atoms, 18 k-points, bands at 8 k-points, spin-polarised): 72 s on 32 vCPUs (Intel Xeon).", "r²SCAN+rVV10 single point with independent-particle optics (24 atoms, 80 k-points, 194 bands, k·p interpolation between the k-points, spin-polarised): 2.4 min on 16 vCPUs (Intel Xeon).", "r²SCAN+rVV10 single point with independent-particle optics (24 atoms, 80 k-points, 1 k-point for the optics, 45 empty bands, spin-polarised): 71 s on 16 vCPUs (Intel Xeon).", "Together these used 95 vCPU-minutes."]}}